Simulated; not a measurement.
{"formula": "Na3Cr2H9", "space_group": "P-3m1", "property": "Bader charges", "method": {"name": "r²SCAN, with Bader's analysis of the density", "program": "our DFT code", "known_error": "In our tests on over 100 crystals, our DFT code's and VASP's mean charges of an element differed by 0.01 e in the median, and by about 0.3 e at most, in perchlorates, where our DFT code's match a calculation with all the electrons."}, "notes": ["Sites are numbered by element in the order of the structure's list, and are given only where an element's atoms differ by 0.05 e or more.", "A Bader charge is not an oxidation state: in a salt it's usually smaller, and in an alloy it also counts how the atoms share the space.", "Our own script averages the atoms' charges, and gives any maximum of the density on a bond between two like atoms of a non-metal or metalloid to those atoms.", "The remaining notes are on the crystal's structure and ground state.", "r²SCAN can choose the wrong magnetic order, or give one to a crystal that really has none."], "caution": "The crystal's structure or ground state is in some doubt; see the notes after the results.", "structure": {"cell": {"a": 5.138, "c": 6.403}, "sites": [["Na", "1a", 0, 0, 0], ["Na", "2d", "1/3", "2/3", 0.3679], ["Cr", "2d", "1/3", "2/3", 0.8522], ["H", "3e", 0.5, 0, 0], ["H", "6i", 0.1843, 0.8157, 0.6952]], "relaxed_in": "r²SCAN", "starting_structure": "a calculated one from the Alexandria database"}, "values": {"mean_charges_e": {"Na": 0.87, "Cr": 1.2, "H": -0.55}, "charges_of_unlike_sites_e": {"H1": -0.6, "H2": -0.53}, "mean_basin_volumes_Å3": {"Na": 9.3, "Cr": 11.3, "H": 10.7}}, "ground_state": {"method": "r²SCAN", "program": "our DFT code", "energy_above_hull_meV_per_atom": 3, "magnetic_order": "antiferromagnetic"}, "notes_on_the_results": {"notes": ["The remaining notes are on the crystal's structure and ground state.", "Without a U, the gap in r²SCAN of a compound with moments on an open d shell can be several times too narrow."]}, "run_times": {"this_property": ["Our DFT code, r²SCAN single point with Bader charges (14 atoms, 288 k-points, spin-polarised): 23 s on 4 vCPUs (AMD EPYC)."]}}